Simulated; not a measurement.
{"formula": "Zn5In", "space_group": "C2/m", "property": "orbital make-up of the electronic states", "method": {"name": "r²SCAN, with Löwdin's projections of the states", "program": "our DFT code", "known_error": "In our tests on 61 crystals, our DFT code and VASP agreed within 0.05 eV on a centre and 1 point on a share nine times in ten, but another choice of orbitals often changes a share by 10 to 60% of itself, and typically moves a centre by 0.1 eV, or by 0.3 for an early metal's d and 0.7 for a metal's p."}, "notes": ["Our DFT code projects the states on free atoms' orbitals, made orthogonal by Löwdin's method, and our own script averages over energy, so counts and shares are approximate.", "A shell's centre is the mean energy of the middle 80% of its filled states, over all its element's atoms, and its marks are the means around their 10% and 90% points. Its count includes its share of the bonds, so a formally empty shell has one too.", "In our tests against measurement (in arXiv:1505.05245 and arXiv:2007.11150), r²SCAN put the d states of Zn and Cd 1.6 to 3.2 eV too high.", "Energies are from the Fermi level, and states are counted down to −17 eV. A shell may have gaps between its marks, so its centre is a mean and needn't be a level. Weight in a distant band can pull a mark far out, and the centre too.", "Densities of states are of both spins, and are converged to about 5%, except beside narrow peaks and in dips. Those at the Fermi level are averaged over about 0.1 eV, so beside a steep edge they take in its tail.", "These states are calculated without spin–orbit coupling, which would split In 5p."], "caution": "Some of these results are doubtful; see the notes after them.", "structure": {"cell": {"a": 12.162, "b": 2.72, "c": 6.225, "beta": 89.01}, "sites": [["Zn", "2a", 0, 0, 0], ["Zn", "4i", 0.3053, 0, 0.647], ["Zn", "4i", 0.3287, 0, 0.1053], ["In", "2c", 0, 0, 0.5]], "relaxed_in": "r²SCAN", "starting_structure": "a calculated one from the Alexandria database"}, "values": {"filled_shells": {"Zn 3d": {"electrons_per_atom": 10.0, "centre_eV": -7.79, "lower_mark_eV": -8.4, "upper_mark_eV": -7.3}, "In 5s": {"electrons_per_atom": 1.3, "centre_eV": -6.03, "lower_mark_eV": -9.4, "upper_mark_eV": -1.5}, "In 5p": {"electrons_per_atom": 2.8, "centre_eV": -3.84, "lower_mark_eV": -8.1, "upper_mark_eV": -0.8}}, "states_at_the_fermi_level_per_eV_per_atom": 0.26, "mean_states_per_eV_per_atom_in_ranges_from_the_fermi_level": {"−1.5 to 0 eV": 0.29, "−0.3 to 0 eV": 0.26, "0 to 0.3 eV": 0.25, "0 to 1.5 eV": 0.29}, "shares_at_the_fermi_level_percent": {"In 5p": 23, "In 5s": 5, "Zn 3d": 2, "the rest": 70}, "states_at_the_fermi_level_per_eV_per_atom_of_its_element": {"Zn 3d": 0.007, "In 5s": 0.08, "In 5p": 0.34}}, "ground_state": {"method": "r²SCAN", "program": "our DFT code", "energy_above_hull_meV_per_atom": 86, "magnetic_order": "none"}, "notes_on_the_results": {"notes": ["Within 1.5 eV of the Fermi level the density of states, per eV and atom and averaged over about 0.1 eV, is highest (0.35) at +1.30 eV. Within 1.5 eV of the Fermi level it is lowest (0.25) at +0.25 eV.", "The rest of the states lies in shells that aren't named, such as most elements' outer s, or in no orbital, as between the atoms. At the Fermi level it is so large that the named shells are a poor description. Most metals' empty p shells aren't projected on, so their neighbours' counts and shares take in part of that weight.", "The remaining notes are on the crystal's structure and ground state.", "The crystal's relaxation moved far from the starting structure."]}, "run_times": {"this_property": ["Our DFT code, r²SCAN single point with density of states (6 atoms, 1,014 k-points, 6,875-point k-mesh for the density of states): 41 s on 16 vCPUs (AMD EPYC)."]}}